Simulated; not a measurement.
{"formula": "K2InI3", "space_group": "Immm", "property": "effective masses", "method": {"name": "r²SCAN+rVV10 without spin–orbit coupling or phonons, as the bare bands' conductivity masses, averaged over each edge's carriers at 300 K", "program": "The DFT code and BoltzTraP2 26.3.1", "known_error": "In our tests against HSE06 with spin–orbit coupling, r²SCAN's mean masses were 8% off for the electrons of 12 semiconductors and 13% off for the holes of nine, which were mostly too light."}, "notes": ["A carrier's mass is the harmonic mean over directions.", "The distance to the next band is the least at one k-point, among the states within 0.1 eV of the edge.", "Spin–orbit coupling on its heavy atoms can change the masses markedly.", "Values are capped at 50 mₑ. A heavier mass is only rough, and the interpolation's noise can make it far too light.", "Coordinates of k are in the reciprocal axes of the conventional cell.", "The remaining notes are on the crystal's structure and ground state.", "The gap of a halide in r²SCAN+rVV10 is typically 25 to 35% too narrow, by our tests."], "caution": "Some of these results are doubtful; see the notes after them.", "values": {"electron_mass_mₑ": 0.44, "electron_masses_by_direction_mₑ": {"along b": 0.17, "along a": 2.1, "along c": 3.1}, "electron_density_of_states_mass_mₑ": 2.0, "effective_density_of_conduction_states_at_300_K_per_cm3": 7.2e+19, "conduction_bottom_at": "zone-boundary point k = (0, 0.5, 0.5)", "distance_to_the_next_conduction_band_eV": 0.07, "hole_mass_mₑ": 0.73, "hole_masses_by_direction_mₑ": {"along b": 0.26, "along a": 4.4, "along c": "over 50"}, "hole_density_of_states_mass_mₑ": 4.2, "effective_density_of_valence_states_at_300_K_per_cm3": 2.2e+20, "valence_top_at": "near k = (0.18, 0.5, 0.5)", "distance_to_the_next_valence_band_eV": 1.49}, "structure": {"cell": {"a": 4.928, "b": 6.961, "c": 14.846}, "sites": [["K", "4i", 0, 0, 0.334], ["In", "2a", 0, 0, 0], ["I", "2d", 0.5, 0, 0.5], ["I", "4j", 0.5, 0, 0.1663]], "relaxed_in": "r²SCAN+rVV10", "starting_structure": "a calculated one from the Alexandria database"}, "ground_state": {"method": "r²SCAN+rVV10", "program": "dft", "energy_above_hull_meV_per_atom": 26, "magnetic_order": "none"}, "notes_on_the_results": {"notes": ["Holes, whose edge lies at a point near k = (0.18, 0.5, 0.5): 0.26 mₑ along b, 4.39 along a and 50 along c, with a harmonic mean of 0.73. Their density-of-states mass, with all bands and valleys, is 4.23 mₑ. At the edge's own wavevector, the next band lies 1.63 eV lower. Among the states within 0.1 eV of the edge, that vertical distance falls to about 1.49 eV.", "HSE06 puts the conduction bottom at zone-boundary point k = (0.5, 0.5, 0), so the electrons' masses may differ from these."]}, "run_times": {"this_property": ["r²SCAN+rVV10 single point with band energies, 2 runs (6 atoms, 48 k-points): 9 s (bands at 1 k-point) and 19 s (bands at 42 k-points) on 4 vCPUs (Intel Xeon).", "r²SCAN+rVV10 single point with band energies, 5 runs (6 atoms, 48 k-points): from 7 s (bands at 154 k-points) to 17 s (bands at 264 k-points) on 16 vCPUs, summing to 45 s.", "BoltzTraP2, band interpolation and Boltzmann transport (6 atoms, 3 bands, 691 irreducible k-points): 12 s on 4 vCPUs (Intel Xeon).", "Together these used 15 vCPU-minutes."]}}